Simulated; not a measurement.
{"material": "amorphous In₅₇Sn₄₃ oxide", "family": "amorphous oxide semiconductors", "design": {"base": "Sn", "second": "In", "second_percent": 57, "third": null, "third_percent": 0, "fourth": null, "fourth_percent": 0}, "nominal_atomic_percent": {"In": 20.99, "O": 63.17, "Sn": 15.84}, "method": "One cell of this glass, which learned potentials quenched from the melt and DFT then relaxed. One cell's values scatter about the glass's. Springs kept the hot anions from pairing. So fast a quench leaves more disorder than a real glass has, and the composition may really crystallise or unmix. VASP then calculated the cells in r²SCAN+rVV10 at one k-point, without spin. A cell counts as relaxed if no force is over 0.15 eV/Å. A learned potential proposes how the ions follow a strain or a field, and directions in which it slides are pinned. That can leave one cell's modulus a fifth too high. The moduli are Voigt's averages, an upper bound. Neighbours are counted within 1.32 times the cation's usual distance to its three nearest anions, and their means are over the cations. The mean bond length averages each kind of bond's median. The formation energy is from the elements' crystals and molecules, whose runs had their own cutoff and k-meshes, with no correction. The electrons' responses are plain r²SCAN's. ε∞ is from our DFT code, by perturbation theory on a 3×3×3 mesh, with the cells as VASP had relaxed them. The ions' part of κ is VASP's, with Born charges from a finite field at one k-point. The spectrum is VASP's, of independent electrons on a 3×3×3 mesh, with the empty bands raised by HSE06's shift. Tauc's line is fitted where α is 30,000 to 200,000 per cm, and no gap is given where it ends well below the cells' lowest transitions. The index is at 633 nm, from our DFT code's ε∞, with that spectrum's dispersion.", "check_against_measurements": {"summary": "Against measurements on dense films and bulk glasses of oxides and oxynitrides, this method's mean error, and its root-mean-square error in a change, were: density 1% low and 5% (45 cases); Young's modulus 18% low and 21% (29 cases); index 1% high and 3% (34 cases); dielectric constant κ 3% low and 37% (76 cases); Tauc gap 13% low and 23% (31 cases, and 1 with no value). Over amorphous materials of all sorts, they were 1% high and 2% for 50 bond lengths, and 1% high and 13% for 53 coordination numbers. No formation energy or thermal conductivity was compared. Those cases had ε∞ from VASP's finite field at one k-point, so the index and κ with our DFT code's ε∞ haven't been compared with measurements.", "properties": {"density": {"bar": "met", "least_change_taken_as_resolved": "12%"}, "Young's modulus": {"bar": "missed, with an error in a change of 21% (23% among films), against a bar of 11% and 64% for predicting no change", "least_change_taken_as_resolved": "26%"}, "refractive index": {"bar": "missed, with an error in a change of 4.1% among films, against a bar of 3.5% and 19% for predicting no change", "least_change_taken_as_resolved": "7%"}, "dielectric constant κ": {"bar": "missed, with an error in a change of 37% (45% among films), against a bar of 15% and 90% for predicting no change", "least_change_taken_as_resolved": "57%"}, "mean bond length": {"bar": "missed, with an error in a change of 2.7% among films, against a bar of 2% and 22% for predicting no change", "least_change_taken_as_resolved": "4%"}, "mean coordination number": {"bar": "missed, with an error in a change of 13% (15% among films), against a bar of 10% and 69% for predicting no change", "least_change_taken_as_resolved": "17%"}}}, "atoms_in_the_cell": {"In": 22, "O": 65, "Sn": 16}, "density_g_per_cm3": 6.731, "youngs_modulus_gpa": 120.992, "mean_coordination": 5.842, "mean_bond_length_angstrom": 2.122, "formation_energy_ev_per_atom": -1.782, "static_dielectric_constant": 15.345, "refractive_index": 2.156, "bulk_modulus_gpa": 117.795, "shear_modulus_gpa": 45.526, "electronic_dielectric_constant": 4.379, "hse06_gap_between_levels_at_gamma_ev": 2.105, "failures": [], "structure_from_the_learned_potential": {"cubic_cell_side_angstrom": 11.061, "positions_angstrom": {"In": [[3.044, 6.016, 8.877], [10.702, 2.61, 3.337], [6.252, 10.748, 5.969], [7.384, 6.413, 3.31], [2.281, 4.171, 1.309], [5.254, 3.503, 6.831], [9.169, 4.416, 0.979], [8.205, 9.072, 8.565], [0.315, 4.097, 9.26], [1.852, 3.641, 5.947], [2.412, 0.582, 3.449], [5.798, 0.392, 9.829], [7.436, 3.369, 9.311], [3.119, 0.22, 7.704], [4.71, 7.029, 5.582], [0.033, 6.676, 7.302], [1.146, 1.416, 0.438], [4.708, 1.826, 1.754], [0.087, 9.881, 1.738], [4.423, 4.354, 3.553], [9.122, 8.593, 5.37], [2.899, 7.465, 2.53]], "O": [[10.175, 1.224, 10.926], [8.03, 6.797, 5.277], [4.282, 4.425, 8.598], [0.87, 0.242, 8.153], [7.641, 6.27, 1.014], [2.219, 8.038, 0.596], [9.359, 7.728, 3.159], [3.984, 3.191, 0.313], [4.629, 6.982, 10.079], [0.516, 0.786, 2.358], [6.292, 0.664, 0.909], [2.247, 10.701, 5.788], [3.692, 7.425, 7.412], [9.991, 9.887, 9.16], [1.913, 5.284, 10.546], [5.343, 9.051, 5.003], [3.307, 2.272, 7.338], [2.811, 7.476, 4.649], [6.54, 7.791, 8.349], [7.938, 9.79, 6.626], [9.69, 5.073, 6.996], [10.285, 5.372, 10.583], [3.674, 0.76, 9.723], [3.54, 5.551, 2.11], [2.865, 9.436, 9.109], [6.03, 3.071, 2.991], [1.107, 1.757, 4.712], [1.421, 5.115, 7.7], [1.156, 10.326, 10.889], [0.332, 2.666, 6.965], [1.617, 2.624, 9.88], [9.165, 7.509, 7.549], [4.507, 0.422, 3.471], [1.575, 9.405, 3.186], [0.768, 7.372, 9.305], [6.875, 8.416, 2.489], [10.7, 10.054, 5.16], [5.099, 9.576, 10.422], [7.507, 3.688, 7.198], [3.045, 2.791, 2.856], [0.428, 4.396, 4.416], [3.73, 4.342, 5.504], [0.882, 6.254, 2.147], [5.722, 2.291, 8.916], [7.917, 0.468, 9.716], [7.686, 8.473, 10.561], [5.895, 5.599, 6.607], [4.19, 9.046, 1.935], [5.12, 10.425, 7.738], [0.258, 3.406, 1.441], [7.137, 10.978, 3.951], [5.455, 6.147, 3.834], [7.884, 3.017, 0.208], [10.408, 8.207, 0.667], [0.956, 8.59, 7.114], [2.997, 0.498, 1.233], [9.077, 2.622, 4.847], [7.527, 5.454, 9.218], [9.575, 2.92, 8.879], [8.743, 1.977, 2.479], [6.181, 1.813, 5.715], [9.056, 4.984, 2.976], [9.035, 10.315, 1.534], [11.031, 7.278, 5.172], [9.47, 0.976, 7.025]], "Sn": [[0.849, 9.359, 9.006], [8.313, 1.018, 0.764], [5.595, 9.806, 3.138], [10.638, 6.051, 3.642], [7.339, 1.941, 4.008], [0.642, 6.762, 0.162], [4.714, 8.588, 8.662], [7.78, 5.96, 7.152], [9.847, 0.836, 9.008], [6.594, 6.789, 10.341], [0.303, 0.625, 6.193], [9.403, 3.098, 6.749], [8.504, 8.379, 1.327], [1.424, 8.86, 5.175], [3.228, 9.803, 0.21], [3.655, 2.752, 9.443]]}}, "structure_relaxed_by_dft": {"cubic_cell_side_angstrom": 11.047, "positions_angstrom": {"In": [[3.035, 6.007, 8.864], [10.702, 2.598, 3.332], [6.245, 10.751, 5.959], [7.361, 6.396, 3.293], [2.276, 4.171, 1.313], [5.238, 3.499, 6.82], [9.158, 4.391, 0.988], [8.194, 9.074, 8.545], [0.316, 4.093, 9.264], [1.846, 3.64, 5.942], [2.419, 0.574, 3.459], [5.792, 0.379, 9.813], [7.419, 3.369, 9.292], [3.116, 0.215, 7.694], [4.707, 7.032, 5.579], [0.02, 6.67, 7.295], [1.148, 1.415, 0.448], [4.702, 1.825, 1.758], [0.078, 9.864, 1.752], [4.418, 4.349, 3.557], [9.101, 8.597, 5.334], [2.898, 7.458, 2.534]], "O": [[10.166, 1.222, 10.915], [8.012, 6.796, 5.251], [4.276, 4.418, 8.585], [0.869, 0.25, 8.146], [7.626, 6.247, 1.009], [2.225, 8.019, 0.589], [9.371, 7.741, 3.149], [3.982, 3.193, 0.312], [4.625, 6.963, 10.071], [0.515, 0.778, 2.37], [6.282, 0.647, 0.915], [2.255, 10.678, 5.779], [3.681, 7.415, 7.404], [9.98, 9.876, 9.147], [1.908, 5.272, 10.533], [5.338, 9.05, 4.995], [3.302, 2.264, 7.322], [2.809, 7.467, 4.656], [6.531, 7.783, 8.323], [7.928, 9.781, 6.602], [9.672, 5.075, 6.948], [10.264, 5.365, 10.584], [3.664, 0.747, 9.722], [3.53, 5.546, 2.119], [2.862, 9.417, 9.094], [6.036, 3.08, 2.989], [1.115, 1.757, 4.717], [1.41, 5.107, 7.69], [1.156, 10.313, 10.886], [0.33, 2.664, 6.966], [1.616, 2.613, 9.866], [9.145, 7.501, 7.541], [4.514, 0.43, 3.488], [1.576, 9.381, 3.183], [0.764, 7.359, 9.291], [6.867, 8.403, 2.486], [10.688, 10.05, 5.144], [5.096, 9.553, 10.42], [7.491, 3.684, 7.178], [3.041, 2.784, 2.862], [0.43, 4.387, 4.407], [3.72, 4.346, 5.503], [0.872, 6.245, 2.144], [5.712, 2.278, 8.909], [7.911, 0.456, 9.695], [7.685, 8.456, 10.54], [5.881, 5.598, 6.598], [4.179, 9.047, 1.944], [5.126, 10.409, 7.735], [0.264, 3.39, 1.43], [7.15, 10.969, 3.937], [5.439, 6.145, 3.828], [7.865, 3.006, 0.203], [10.393, 8.198, 0.657], [0.942, 8.589, 7.11], [3.001, 0.5, 1.243], [9.08, 2.601, 4.844], [7.519, 5.451, 9.199], [9.561, 2.927, 8.873], [8.744, 1.988, 2.466], [6.174, 1.823, 5.7], [9.036, 4.978, 2.983], [9.016, 10.302, 1.529], [11.016, 7.271, 5.171], [9.452, 0.973, 7.019]], "Sn": [[0.848, 9.349, 9.004], [8.304, 1.013, 0.759], [5.597, 9.805, 3.128], [10.623, 6.043, 3.643], [7.343, 1.943, 3.999], [0.638, 6.753, 0.161], [4.707, 8.573, 8.654], [7.766, 5.963, 7.127], [9.844, 0.839, 8.999], [6.589, 6.778, 10.328], [0.298, 0.626, 6.187], [9.39, 3.099, 6.743], [8.496, 8.365, 1.321], [1.421, 8.849, 5.173], [3.224, 9.793, 0.215], [3.652, 2.741, 9.432]]}}, "run_times": ["melt and quench on the learned potential PET-MAD-S 1.6 (98 atoms): 10,364 s on 4 vCPUs (Intel Xeon).", "r²SCAN response to a field in our DFT code, 4 runs (98 to 103 atoms): 29 to 44 s each on one H100."]}